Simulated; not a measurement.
{"formula": "Mg2ScNbN4", "space_group": "P2/m", "property": "spin–orbit splittings at the band edges", "method": {"name": "r²SCAN with spin–orbit coupling", "program": "dft", "known_error": "In our tests on 11 semiconductors with no atom heavier than tellurium, r²SCAN's split-off energies were typically 5% under the measured ones (in Carrier and Wei, arXiv:cond-mat/0403409), while its gaps are usually too narrow, and its spin splittings have had only one test against measurement (Sakano et al., arXiv:1205.3005)."}, "notes": ["The bands, and so the gap, were made self-consistent with spin–orbit coupling, with no atom moved.", "The crystal has an inversion, which with time reversal keeps every level twofold, so no band's spins are split."], "structure": {"cell": {"a": 5.357, "b": 3.126, "c": 5.408, "beta": 109.3}, "sites": [["Mg", "1a", 0, 0, 0], ["Mg", "1f", 0, 0.5, 0.5], ["Sc", "1e", 0.5, 0.5, 0], ["Nb", "1g", 0.5, 0, 0.5], ["N", "2m", 0.2645, 0, 0.7416], ["N", "2n", 0.2653, 0.5, 0.265]], "relaxed_in": "r²SCAN", "starting_structure": "a calculated one from the Alexandria database"}, "values": {"r²SCAN_gap_without_the_coupling_eV": 0.53, "r²SCAN_gap_with_the_coupling_eV": 0.53, "valence_top_at": "Γ", "conduction_bottom_at": "Γ", "valence_spin_splitting_meV": 0, "valence_spin_splitting_coefficient_α_eV_Å": 0, "conduction_spin_splitting_meV": 0, "conduction_spin_splitting_coefficient_α_eV_Å": 0}, "ground_state": {"method": "r²SCAN", "program": "dft", "energy_above_hull_meV_per_atom": 33, "magnetic_order": "none"}, "notes_on_the_results": {"notes": ["Without the coupling, the valence edge at Γ has three levels within 182 meV. With it, the second pair of levels there lies 38 meV lower than the first, and the third 186 meV lower. The closest fit to one threefold level has a split-off energy of 32 meV. That doesn't count as a value, since unrelated levels can fit so small an energy by chance.", "Without the coupling, the conduction edge isn't a threefold level that lies clear of the other bands, so it gets no split-off energy.", "The remaining notes are on the crystal's structure and ground state.", "At its size, the gap in r²SCAN is typically 20 to 40% too narrow, by our tests, and can be under half the real one."]}, "run_times": {"this_property": ["r²SCAN+SOC single point with band energies (8 atoms, 168 k-points, with a search for the band edges over many further k-points): 8 s on 16 vCPUs (AMD EPYC)."]}}